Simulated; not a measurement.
{"formula": "GdGaO3", "space_group": "R-3c", "property": "orbital make-up of the electronic states", "method": {"name": "r²SCAN, with Löwdin's projections of the states", "program": "our DFT code", "known_error": "In our tests on 61 crystals, our DFT code and VASP agreed within 0.05 eV on a centre and 1 point on a share nine times in ten, but another choice of orbitals often changes a share by 10 to 60% of itself, and typically moves a centre by 0.1 eV, or by 0.3 for an early metal's d and 0.7 for a metal's p."}, "notes": ["Our DFT code projects the states on free atoms' orbitals, made orthogonal by Löwdin's method, and our own script averages over energy, so counts and shares are approximate.", "A shell's centre is the mean energy of the middle 80% of its filled states, over all its element's atoms, and its marks are the means around their 10% and 90% points. Its count includes its share of the bonds, so a formally empty shell has one too.", "What a shell has below the lowest energy that is counted, as in the 2s bands of N, O and F, is left out, so its count can be short.", "r²SCAN puts Gd's filled 4f states about 3 eV too high, and its empty ones too low.", "Energies are from the valence-band top, and states are counted down to −12 eV, or −17 for Ga 4s. A shell may have gaps between its marks, so its centre is a mean and needn't be a level. Weight in a distant band can pull a mark far out, and the centre too.", "The shares of the highest filled and the lowest empty state are means over any states that are degenerate with them. Those within 0.3 eV can differ, since a flatter band nearby can outweigh that state.", "The rest of the states lies in shells that aren't named, such as most elements' outer s, or in no orbital, as between the atoms. Most metals' empty p shells aren't projected on, so their neighbours' counts and shares take in part of that weight.", "The d shell of Gd is wide enough to take in part of the neighbours' states, so its weight in the filled states can be too high.", "These states are calculated without spin–orbit coupling, which would split Gd 4f.", "The remaining notes are on the crystal's structure and ground state.", "The gap in r²SCAN is typically 20 to 30% too narrow, by our tests.", "r²SCAN can choose the wrong magnetic order, or give one to a crystal that really has none."], "caution": "The crystal's structure or ground state is in some doubt; see the notes after the results.", "values": {"filled_shells": {"Gd 5d": {"electrons_per_atom": 1.2, "centre_eV": -2.36, "lower_mark_eV": -4.7, "upper_mark_eV": -0.7}, "Gd 4f": {"electrons_per_atom": 7.1, "centre_eV": -2.56, "lower_mark_eV": -2.9, "upper_mark_eV": -2.0}, "Ga 4s": {"electrons_per_atom": 0.5, "centre_eV": -5.82, "lower_mark_eV": -9.6, "upper_mark_eV": -2.8}, "Ga 4p": {"electrons_per_atom": 0.7, "centre_eV": -3.56, "lower_mark_eV": -5.4, "upper_mark_eV": -1.6}, "O 2p": {"electrons_per_atom": 4.9, "centre_eV": -1.91, "lower_mark_eV": -4.6, "upper_mark_eV": -0.4}}, "shares_within_0.3_eV_of_the_valence_band_top_percent": {"O 2p": 93, "Gd 5d": 2, "Gd 4f": 2, "the rest": 3}, "shares_within_0.3_eV_of_the_conduction_band_bottom_percent": {"Gd 4f": 97, "Gd 5d": 1, "O 2p": 1, "the rest": 1}, "shares_of_the_highest_filled_state_percent": {"O 2p": 93, "Gd 5d": 3, "Gd 4f": 1, "the rest": 3}, "shares_of_the_lowest_empty_state_percent": {"Gd 4f": 97, "Ga 4p": 1, "Ga 4s": 1, "the rest": 1}}, "structure": {"cell": {"a": 5.455, "c": 12.976}, "sites": [["Gd", "6a", 0, 0, 0.25], ["Ga", "6b", 0, 0, 0], ["O", "18e", 0.4154, 0, 0.25]], "relaxed_in": "r²SCAN", "starting_structure": "a calculated one from the Alexandria database"}, "ground_state": {"method": "r²SCAN", "program": "our DFT code", "energy_above_hull_meV_per_atom": 63, "magnetic_order": "antiferromagnetic"}, "notes_on_the_results": {"notes": ["The remaining notes are on the crystal's structure and ground state.", "Another structure of this formula, one from the Materials Project in space group Pnma, lies 38 meV per atom below the crystal."]}, "run_times": {"this_property": ["Our DFT code, r²SCAN single point with density of states (10 atoms, 6×6×6 k-mesh, 13×13×13 k-mesh for the density of states, spin-polarised): 40 s on 16 vCPUs (AMD EPYC)."]}}